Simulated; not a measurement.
{"formula": "Cs3CrF7", "space_group": "Pbam", "property": "phonon spectrum", "method": {"name": "harmonic phonons by finite displacements in r²SCAN+U", "program": "Our DFT code for the forces and phonopy 4.13 for the interpolation, with our own scripts for the force constants and sums", "known_error": "In our tests of r²SCAN, 11 of 136 crystals with a measured structure had an imaginary mode, and in 7 crystals whose lowest mode was at 20i to 73i cm⁻¹, VASP's lay within 9 cm⁻¹ of it."}, "notes": ["The force constants are from frozen waves at 8 distinct wavevectors, on a superlattice that is at least 12 Å across.", "The LO–TO splitting is from Born charges and ε∞ found by perturbation theory in our DFT code with PBEsol+U, on the crystal as relaxed in PBEsol+U, with a U of 2.8 eV on Cr, so the longitudinal modes and the highest frequency are less sure than the rest.", "The optical frequencies at Γ are without the shift of the longitudinal modes.", "The zone's boundary is listed only where a wave doubles the cell.", "The dispersion's lines are in the reciprocal axes of the conventional cell, and run from Γ up to the wave that doubles the primitive cell. A point with * is interpolated, which is least sure for the lowest branches, and can make a real mode imaginary. At ζ = 0 the longitudinal modes have their shift for that direction.", "A negative frequency is an imaginary one.", "Wavevectors q are in the reciprocal axes of the conventional cell.", "The remaining notes are on the crystal's structure and ground state.", "In our tests on five chlorides and bromides, the gap in r²SCAN with a U was up to 1.5 eV too narrow. We have tested no fluoride, whose gap may be several eV too narrow.", "r²SCAN+U can choose the wrong magnetic order, or give one to a crystal that really has none.", "With a U, an order of the d orbitals can distort a crystal far more than it really does."], "caution": "Some of these results are doubtful; see the notes after them.", "structure": {"cell": {"a": 8.31, "b": 8.39, "c": 6.26}, "sites": [["Cs", "2a", 0, 0, 0], ["Cs", "4h", 0.1902, 0.3091, 0.5], ["Cr", "2c", 0, 0.5, 0], ["F", "2b", 0, 0, 0.5], ["F", "4g", 0.1528, 0.3431, 0], ["F", "8i", 0.1112, 0.6066, 0.208]], "relaxed_in": "r²SCAN+U (U = 1 eV on Cr)", "starting_structure": "a measured one from the Crystallography Open Database"}, "values": {"has_imaginary_modes": null, "highest_frequency_cm-1": 659, "optical_frequencies_at_gamma_cm-1": [40, 42, 43, 45, 48, 49, 51, 58, 60, 61, 65, 66, 66, 66, 74, 76, 76, 82, 82, 83, 84, 85, 85, 87, 88, 94, 94, 96, 106, 123, 124, 163, 163, 179, 180, 180, 180, 226, 230, 281, 283, 284, 284, 285, 292, 298, 301, 316, 321, 326, 326, 361, 378, 379, 408, 580, 590, 596, 598, 598, 598, 622, 633], "highest_longitudinal_frequency_at_gamma_cm-1": 653, "frequencies_at_zone_boundary_cm-1": {"q = (1/2, 1/2, 0)": [-4, -4, 35, 35, 41, 41, 45, 45, 52, 52, 57, 57, 63, 63, 66, 66, 74, 74, 76, 76, 78, 78, 81, 81, 89, 89, 91, 91, 102, 102, 102, 102, 124, 124, 171, 171, 180, 180, 182, 182, 228, 228, 280, 280, 283, 283, 289, 289, 303, 303, 320, 320, 326, 326, 378, 378, 389, 389, 585, 585, 597, 597, 598, 598, 649, 649], "q = (1/2, 1/2, 1/2)": [23, 23, 36, 36, 45, 45, 48, 48, 52, 52, 60, 60, 62, 62, 68, 68, 72, 72, 78, 78, 81, 81, 84, 84, 92, 92, 95, 95, 102, 102, 124, 124, 134, 134, 164, 164, 182, 182, 183, 183, 230, 230, 279, 279, 283, 283, 289, 289, 302, 302, 318, 318, 332, 332, 370, 370, 404, 404, 580, 580, 598, 598, 622, 622, 626, 626], "q = (1/2, 0, 0)": [29, 29, 35, 35, 36, 36, 50, 50, 51, 51, 55, 55, 61, 61, 66, 66, 74, 74, 76, 76, 78, 78, 80, 80, 86, 86, 87, 87, 100, 100, 103, 103, 143, 143, 164, 164, 180, 180, 181, 181, 228, 228, 283, 283, 283, 283, 288, 288, 299, 299, 320, 320, 326, 326, 378, 378, 380, 380, 597, 597, 598, 598, 602, 602, 640, 640], "q = (0, 1/2, 0)": [30, 30, 32, 32, 35, 35, 50, 50, 51, 51, 55, 55, 61, 61, 66, 66, 74, 74, 77, 77, 78, 78, 80, 80, 86, 86, 87, 87, 101, 101, 103, 103, 144, 144, 162, 162, 180, 180, 180, 180, 228, 228, 282, 282, 283, 283, 288, 288, 304, 304, 318, 318, 326, 326, 378, 378, 380, 380, 597, 597, 598, 598, 611, 611, 631, 631], "q = (0, 1/2, 1/2)": [33, 33, 38, 38, 42, 42, 45, 45, 50, 50, 59, 59, 64, 64, 67, 67, 74, 74, 79, 79, 84, 84, 84, 84, 88, 88, 92, 92, 103, 103, 136, 136, 142, 142, 149, 149, 179, 179, 182, 182, 230, 230, 280, 280, 286, 286, 292, 292, 300, 300, 316, 316, 330, 330, 369, 369, 403, 403, 592, 592, 598, 598, 611, 611, 626, 626], "q = (0, 0, 1/2)": [34, 37, 38, 42, 42, 43, 43, 45, 52, 52, 52, 58, 67, 67, 67, 69, 70, 73, 75, 76, 78, 79, 81, 85, 91, 93, 95, 96, 109, 110, 123, 124, 131, 145, 158, 159, 178, 179, 181, 182, 228, 232, 280, 281, 286, 286, 292, 294, 298, 300, 315, 317, 328, 335, 354, 397, 399, 408, 575, 585, 598, 599, 603, 609, 618, 659], "q = (1/2, 0, 1/2)": [36, 36, 38, 38, 41, 41, 46, 46, 50, 50, 59, 59, 64, 64, 68, 68, 74, 74, 77, 77, 85, 85, 86, 86, 87, 87, 92, 92, 103, 103, 135, 135, 142, 142, 148, 148, 181, 181, 182, 182, 230, 230, 283, 283, 284, 284, 291, 291, 299, 299, 316, 316, 331, 331, 369, 369, 403, 403, 589, 589, 598, 598, 614, 614, 626, 626]}, "dispersion_cm-1": {"(ζ, 0, 0)": {"ζ = 0": [0, 0, 0, 40, 43, 43, 45, 49, 51, 51, 58, 61, 62, 65, 66, 66, 66, 74, 76, 76, 82, 82, 83, 85, 85, 85, 87, 88, 94, 96, 102, 106, 123, 153, 163, 172, 179, 180, 180, 182, 226, 230, 281, 283, 284, 284, 285, 292, 299, 301, 316, 323, 325, 326, 361, 378, 379, 408, 580, 596, 598, 598, 598, 621, 633, 641], "ζ = 1/4*": [16, 19, 24, 38, 38, 44, 44, 48, 51, 52, 55, 60, 61, 66, 66, 68, 69, 75, 76, 76, 77, 81, 81, 83, 85, 86, 87, 88, 97, 99, 102, 105, 129, 151, 163, 168, 180, 180, 180, 182, 227, 230, 281, 283, 284, 285, 287, 289, 298, 301, 318, 322, 326, 326, 366, 378, 379, 399, 586, 596, 597, 598, 598, 616, 636, 642], "ζ = 1/2": [29, 29, 35, 35, 36, 36, 50, 50, 51, 51, 55, 55, 61, 61, 66, 66, 74, 74, 76, 76, 78, 78, 80, 80, 86, 86, 87, 87, 100, 100, 103, 103, 143, 143, 164, 164, 180, 180, 181, 181, 228, 228, 283, 283, 283, 283, 288, 288, 299, 299, 320, 320, 326, 326, 378, 378, 380, 380, 597, 597, 598, 598, 602, 602, 640, 640]}, "(0, ζ, 0)": {"ζ = 0": [0, 0, 0, 41, 42, 43, 45, 48, 51, 51, 58, 60, 62, 65, 66, 66, 66, 74, 76, 76, 82, 83, 84, 84, 85, 85, 87, 88, 94, 96, 103, 106, 124, 154, 163, 171, 179, 180, 180, 180, 226, 230, 281, 283, 284, 284, 285, 292, 298, 306, 317, 321, 325, 326, 361, 378, 379, 408, 590, 596, 598, 598, 598, 622, 627, 636], "ζ = 1/4*": [16, 19, 24, 37, 38, 42, 43, 48, 51, 52, 55, 60, 61, 66, 66, 68, 69, 75, 75, 77, 77, 81, 81, 82, 84, 86, 87, 87, 97, 99, 102, 105, 130, 152, 162, 167, 180, 180, 180, 181, 227, 230, 281, 283, 284, 284, 287, 289, 301, 305, 317, 320, 326, 326, 366, 378, 379, 398, 596, 597, 597, 598, 598, 623, 626, 634], "ζ = 1/2": [30, 30, 32, 32, 35, 35, 50, 50, 51, 51, 55, 55, 61, 61, 66, 66, 74, 74, 77, 77, 78, 78, 80, 80, 86, 86, 87, 87, 101, 101, 103, 103, 144, 144, 162, 162, 180, 180, 180, 180, 228, 228, 282, 282, 283, 283, 288, 288, 304, 304, 318, 318, 326, 326, 378, 378, 380, 380, 597, 597, 598, 598, 611, 611, 631, 631]}, "(0, 0, ζ)": {"ζ = 0": [0, 0, 0, 40, 41, 43, 45, 48, 49, 56, 58, 60, 61, 65, 66, 66, 66, 74, 76, 76, 82, 82, 84, 85, 85, 87, 88, 90, 94, 94, 96, 123, 124, 158, 163, 163, 179, 180, 180, 181, 226, 230, 281, 283, 284, 284, 285, 292, 298, 301, 316, 321, 326, 329, 361, 378, 379, 408, 580, 590, 598, 598, 598, 622, 633, 653], "ζ = 1/4*": [24, 24, 39, 40, 42, 44, 44, 45, 46, 56, 56, 59, 60, 66, 66, 67, 69, 74, 75, 75, 77, 82, 82, 83, 90, 92, 94, 94, 102, 104, 111, 123, 124, 151, 160, 161, 179, 180, 181, 181, 227, 231, 281, 282, 284, 286, 289, 292, 298, 300, 315, 319, 328, 331, 357, 388, 393, 403, 578, 588, 597, 599, 602, 615, 625, 656], "ζ = 1/2": [34, 37, 38, 42, 42, 43, 43, 45, 52, 52, 52, 58, 67, 67, 67, 69, 70, 73, 75, 76, 78, 79, 81, 85, 91, 93, 95, 96, 109, 110, 123, 124, 131, 145, 158, 159, 178, 179, 181, 182, 228, 232, 280, 281, 286, 286, 292, 294, 298, 300, 315, 317, 328, 335, 354, 397, 399, 408, 575, 585, 598, 599, 603, 609, 618, 659]}}, "density_of_states": {"bin_width_cm-1": 40, "percent_of_modes": [6, 26, 15, 6, 8, 3, 0, 15, 4, 5, 1, 0, 0, 0, 6, 5, 1], "percent_imaginary": "<0.1"}, "mean_frequency_cm-1": null, "zero_point_energy_meV_per_atom": null, "vibrational_entropy_J_per_K_mol_atoms": null, "isochoric_heat_capacity_J_per_K_mol_atoms": null}, "ground_state": {"method": "r²SCAN+U", "program": "our DFT code", "energy_above_hull_meV_per_atom": 0, "magnetic_order": "ferromagnetic", "kind_of_order_is_decided_in_this_method": false}, "notes_on_the_results": {"notes": ["It isn't settled whether any mode is imaginary. The lowest calculated mode is 4i cm⁻¹ at q = (1/2, 1/2, 0). That mode's stiffness is within the calculation's noise of zero. It has 74% of its kinetic energy on Cs and 26% on F. Cs moves furthest.", "The sums over the modes don't count as values, since they need every mode to be real, which is in doubt. With every imaginary mode taken as a real one of the same size, the sums over the zone give a mean frequency of 212 cm⁻¹, a zero-point energy of 39.4 meV per atom, and at 298 K an entropy of 35.7 and a heat capacity of 22.0 J/(K·mol of atoms). The lowest gap in the spectrum runs from 183 to 226 cm⁻¹.", "The forces are those of its calculated ferromagnetic order at 0 K.", "Its d or f orbitals are ordered, and how its modes split depends on which of their states the search found.", "The remaining notes are on the crystal's structure and ground state.", "The crystal's structure is within 0.1 Å of space group P4/mbm.", "The crystal's relaxation began in space group P4/mbm with 22 atoms in the primitive cell, and didn't keep that symmetry.", "The magnetic order is undecided, since the lowest states are too close to rank with confidence."]}, "run_times": {"this_property": ["Our DFT code, r²SCAN+U single point, 96 runs (spin-polarised): from 38 s (22 atoms, 128 k-points) to 4.3 min (44 atoms, 64 k-points) on 16 vCPUs, summing to 4.2 h.", "Our DFT code, PBEsol+U single point, 4 runs (22 atoms, spin-polarised): from 12 s (3×3×3 k-mesh, light settings) to 23 s (24 k-points) on 4 vCPUs (AMD EPYC), summing to 70 s.", "Our DFT code, PBEsol+U single point (22 atoms, 128 k-points, spin-polarised): 20 s on 16 vCPUs (AMD EPYC).", "Our DFT code, PBEsol+U search for the lowest filling of the orbitals, 2 runs (22 atoms, 8 k-points, spin-polarised, light settings): 16 s to 1.9 min each on 4 vCPUs (AMD EPYC).", "Our DFT code, PBEsol+U relaxation, 2 runs (22 atoms, spin-polarised): 18 s (96 k-points, 2 steps) and 36 s (54 k-points, 7 steps) on 16 vCPUs (AMD EPYC).", "Our DFT code, PBEsol+U single point with band energies, 2 runs (22 atoms, 96 k-points, spin-polarised): 16 s (bands at 5 k-points) and 35 s (bands at 87 k-points) on 16 vCPUs.", "Our DFT code, PBEsol+U DFPT permittivity and Born charges with their ground state (22 atoms, 54 k-points, further k-points of its own for the field's response, spin-polarised): 3.3 min on 16 vCPUs (AMD EPYC).", "phonopy, phonon spectrum and thermal properties from given force constants (22 atoms): 4 s on 4 vCPUs (AMD EPYC).", "phonopy, phonon density of states from given force constants (22 atoms): 2 s on 4 vCPUs (AMD EPYC).", "phonopy, phonon dispersion from given force constants (22 atoms): 2 s on 4 vCPUs (AMD EPYC).", "Together these used 70 vCPU-hours."]}}